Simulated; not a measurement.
{"formula": "Nb13W3", "space_group": "Amm2", "property": "plasma frequency and Fermi velocity", "method": {"name": "r²SCAN", "program": "The DFT code and BoltzTraP2 26.3.1", "known_error": "In our tests on 28 metals, its plasma frequencies missed the measured ones by 13% in the median and were mostly too high, most of all in the magnets Fe and FeSn, at 1.7 and 2.6 times the measured."}, "notes": ["BoltzTraP2 interpolated the bands from 838 irreducible k-points. The sums over the Fermi surface are at 300 K, without spin–orbit coupling. The plasma frequency is Drude's, unscreened. All electrons are taken to have one mean free path λ, which isn't calculated. Correlations that make electrons heavier are left out."], "structure": {"cell": {"a": 6.532, "b": 9.276, "c": 9.266}, "sites": [["Nb", "2a", 0, 0, 0], ["Nb", "2a", 0, 0, 0.4921], ["Nb", "2b", 0.5, 0, 0.0007], ["Nb", "4c", 0.2521, 0, 0.744], ["Nb", "4d", 0, 0.2458, 0.2462], ["Nb", "4e", 0.5, 0.2463, 0.2461], ["Nb", "8f", 0.2522, 0.2478, 0.4961], ["W", "2b", 0.5, 0, 0.4911], ["W", "4c", 0.2525, 0, 0.2485]], "relaxed_in": "r²SCAN", "starting_structure": "a calculated one from the Alexandria database"}, "values": {"plasma_frequency_eV": 7.25, "rms_fermi_velocity_1e5_m_per_s": 5.54, "resistivity_times_mean_free_path_1e-16_ohm_m2": 5.63, "lowest_plasma_frequency_eV": 7.22, "highest_plasma_frequency_eV": 7.27, "resistivity_times_mean_free_path_along_best_axis_1e-16_ohm_m2": 5.58, "resistivity_times_mean_free_path_along_worst_axis_1e-16_ohm_m2": 5.67}, "ground_state": {"method": "r²SCAN", "program": "dft", "energy_above_hull_meV_per_atom": 11, "magnetic_order": "none"}, "notes_on_the_results": {"notes": ["The plasma frequency is 7.27 eV along a, 7.27 along c and 7.22 along b, with a root mean square of 7.25. On their own k-mesh, these sums have 1.15 states per eV and atom at the Fermi level.", "The resistivity times λ is 5.58 × 10⁻¹⁶ Ω m² along a, 5.63 along c and 5.67 along b, with a harmonic mean of 5.63."]}, "run_times": {"this_property": ["r²SCAN single point with band energies, 7 runs (16 atoms, 144 k-points): from 20 s (bands at 54 k-points) to 89 s (bands at 838 k-points) on 16 vCPUs (AMD EPYC), summing to 6.0 min.", "BoltzTraP2, band interpolation and Boltzmann transport, 4 runs (16 atoms): from 8 s (17 bands, 54 irreducible k-points) to 16 s (18 bands, 838 irreducible k-points) on 4 vCPUs (AMD EPYC), summing to 45 s.", "Together these used 1.7 vCPU-hours."]}}